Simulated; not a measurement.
{"formula": "CsAuI3", "space_group": "I4/mmm", "property": "the paramagnet's gap, local moments and mass enhancement, from its d electrons' repulsion", "method": {"name": "DFT+DMFT, starting from the crystal as relaxed in r²SCAN+rVV10", "program": "w2dynamics 1.1.5; Quantum ESPRESSO 7.5; TRIQS 4.0.2", "settings": {"double_counting": "following", "kelvin": 600, "anion_u": true}, "run_in": "r²SCAN+DMFT at 600 K", "by_quantity": ["band gap: r²SCAN+DMFT at 600 K, paramagnetic"], "in_general": "Dynamical mean-field theory solves open d shells' density–density repulsion by quantum Monte Carlo, without magnetic order, spin–orbit coupling or correlations between atoms. It starts from DFT, with a fixed U lowering anions' p levels. U is from linear response (±0.5 eV), and J 70% of the atom's. Gaps are mostly within 1 eV of measurement (Fe₂O₃'s is nearly doubled), γ within about threefold. Some Mott insulators stay metallic. Its bands are r²SCAN's, or PBEsol's if that loop fails, lets a d count run away or loses a high spin. In our tests, whose pseudopotentials kept their model core charges, its gaps on r²SCAN's and PBEsol's bands differed by up to about 0.8 eV, either way. On r²SCAN's bands with those pseudopotentials, over a third of the high-spin oxides of Mn, Fe and Co didn't settle, and so got no values. On PBEsol's, the fluoride MnF₂'s gap is 2 to 4 eV too narrow. Quantum ESPRESSO gives the bands and U. TRIQS gives the orbitals and lattice sums, and w2dynamics the Monte Carlo, which TRIQS repeats. Our own scripts run the loop, fit the self-energy, and derive gaps, masses and γ.", "caveats": ["A broad band may give none, though it holds many states. The gap is found from a self-energy that is continued from imaginary frequencies, so gaps that differ by under about 0.4 eV may differ only by noise.", "Hund's coupling, the double counting and the use of a U on anions were chosen here to suit measured gaps, masses and heat capacities, perhaps including this crystal's."]}, "structure": {"cell": {"a": 8.216, "c": 11.992}, "sites": [["Cs", "4d", 0, 0.5, 0.25], ["Au", "2a", 0, 0, 0], ["Au", "2b", 0, 0, 0.5], ["I", "4e", 0, 0, 0.2183], ["I", "8h", 0.2689, 0.2689, 0]], "relaxed_in": "r²SCAN+rVV10", "starting_structure": "a measured one from the Crystallography Open Database"}, "values": {"paramagnet's_state_by_DMFT_(insulator_semimetal_bad_metal_damped_metal_or_Fermi_liquid)": "insulator", "paramagnet's_gap_by_DMFT_in_eV": 0.6, "magnetic_ions'_share_of_the_states_at_the_poorer_edge_of_the_gap_by_DMFT_taken_as_0_if_there_is_no_gap_or_a_wide_band_sets_it_in_%": 0, "mass_enhancement_by_DMFT": null, "electronic_heat_capacity_coefficient_γ_by_DMFT_per_formula_unit_in_mJ/(mol_K²)": null, "paramagnet's_largest_lasting_local_moment_along_one_axis_by_DMFT_in_μB": 0.0, "largest_instantaneous_local_moment_along_one_axis_by_DMFT_in_μB": 0.55}, "notes_on_the_results": {"notes": ["DFT+DMFT of the paramagnet at 600 K, by w2dynamics and TRIQS on Quantum ESPRESSO's r²SCAN bands without spin (with a GGA's pseudopotentials, remade without their model core charges). The p levels are lowered by a fixed U, from linear response in other compounds: 3 eV on I. The d shells have U from linear response in PBEsol and J at 70% of the free atom's: 5.9 and 0.66 eV for Au1; 5.2 and 0.66 eV for Au2. Spin–orbit coupling is left out, though in Au it can decide the state.", "The paramagnet is an insulator, with a gap of 0.6 eV, where the bands have a gap of 0.5 eV. In their nearest 0.5 eV, the main bodies of states are 11% Au1 d and 2% Au2 d on the filled side and 4% Au1 d and 14% Au2 d on the empty one.", "Au1's d shell holds 9.83 electrons with its share of the bonds (9.69 in the bands), and that number fluctuates by ±0.39. Electrons in each orbital, lowest level first (z lies about along the site's two shortest bonds, and x across those, towards a neighbouring I): t₂g (dxz and dyz) 2.00 × 2; t₂g (dxy) 2.00; eg (dx²−y²) 1.96; eg (dz²) 1.87.", "Au1's moment is 0.41 μB at any instant, as a root mean square along one axis, and 0.01 μB of that lasts rather than being screened. Its d states peak at about −5.1 eV from the middle of the gap.", "Au2's d shell holds 9.68 electrons with its share of the bonds (9.56 in the bands), and that number fluctuates by ±0.51. Electrons in each orbital, lowest level first (x and y lie about along the site's four shortest bonds): dxy 2.00; dxz and dyz 2.00 × 2; dz² 1.97; dx²−y² 1.71.", "Au2's moment is 0.55 μB at any instant, as a root mean square along one axis, and 0.00 μB of that lasts rather than being screened. Its d states peak at about −5.2 eV from the middle of the gap. Peaks that lie over 1 eV away are rough, and may merge. A broad band may give none, though it holds many states. The gap is found from a self-energy that is continued from imaginary frequencies, so gaps that differ by under about 0.4 eV may differ only by noise."]}, "run_times": {"this_calculation": ["Quantum ESPRESSO, DFPT@PBEsol linear-response Hubbard U with its ground state, 2 runs (10 atoms): 51 s (1 perturbed atom, coarse k- and q-meshes) and 7.2 min (2 perturbed atoms, coarse k-mesh, q-mesh spanning at least 12 Å) on 16 vCPUs."]}}